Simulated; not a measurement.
{"formula": "Y4Ag3Zn", "space_group": "Pmm2", "property": "electric field gradients and quadrupole couplings", "method": {"name": "r²SCAN", "program": "dft", "known_error": "In our tests on 74 crystals, none a known magnet or with a U, 83 quadrupole couplings lay typically 10% from the measured ones, but small ones can be far off, and in four salts with nearly degenerate d orbitals Fe's Mössbauer splittings were mostly 1.6 to 3 times too large."}, "notes": ["The gradients are for atoms at rest. Vzz is the tensor's principal value of largest size. A coupling is the size of eQVzz/h, for the isotope's tabulated quadrupole moment Q (Stone, IAEA, INDC(NDS)-0833, 2021). A site's number counts its element's sites in the structure's order.", "The gradients are those of the magnetic state, whose order, uneven filling of the orbitals or slight distortion can give a site a gradient or an asymmetry that the structure's symmetry forbids. Where it makes a site's atoms differ, the largest is given. An NQR line leaves out the hyperfine field of that order, which would split it."], "caution": "Some of these results are doubtful; see the notes after them.", "values": {"sites": {"Y1": {"Vzz_1e21_V_per_m2": 0.74, "asymmetry": 0.98}, "Y2": {"Vzz_1e21_V_per_m2": -1.54, "asymmetry": 0.69}, "Y3": {"Vzz_1e21_V_per_m2": -1.76, "asymmetry": 0.35}, "Y4": {"Vzz_1e21_V_per_m2": -1.23, "asymmetry": 0.93}, "Ag1": {"Vzz_1e21_V_per_m2": 8.06, "asymmetry": 0.47}, "Ag2": {"Vzz_1e21_V_per_m2": 8.09, "asymmetry": 0.57}, "Ag3": {"Vzz_1e21_V_per_m2": 9.23, "asymmetry": 0.72}, "Zn": {"Vzz_1e21_V_per_m2": 4.51, "asymmetry": 0.13, "Vzz_axis": "along a", "isotope": "67Zn", "quadrupole_coupling_size_MHz": 13.3, "highest_NQR_line_MHz": 3.98}}}, "structure": {"cell": {"a": 3.734, "b": 4.707, "c": 11.087}, "sites": [["Y", "1a", 0, 0, 0], ["Y", "1b", 0, 0.5, 0.2838], ["Y", "1c", 0.5, 0, 0.5001], ["Y", "1d", 0.5, 0.5, 0.7876], ["Ag", "1a", 0, 0, 0.7207], ["Ag", "1b", 0, 0.5, 0.5626], ["Ag", "1c", 0.5, 0, 0.2172], ["Zn", "1d", 0.5, 0.5, 0.0649]], "relaxed_in": "r²SCAN", "starting_structure": "a calculated one from the Alexandria database"}, "ground_state": {"method": "r²SCAN", "program": "dft", "energy_above_hull_meV_per_atom": 41, "magnetic_order": "ferromagnetic", "kind_of_order_is_decided_in_this_method": false}, "notes_on_the_results": {"notes": ["At Y1, Y2, Y3, Y4, Ag1, Ag2 and Ag3, a coarser mesh of k-points may change the gradient by up to a quarter, or by 0.04 × 10²¹ V/m² where it is small.", "Where the asymmetry is near 1, Vzz's sign and axis say little.", "The remaining notes are on the crystal's structure and ground state.", "Another structure of this formula, one from Alexandria in space group P4/mmm, lies 40 meV per atom below the crystal.", "The magnetic order is undecided, since a rougher run with opposed spins, which are slight within the atomic spheres, ended near or below parallel spins and wasn't followed up. DFT often gives a metal weak moments that the real one lacks, so this one's may not be real."]}, "run_times": {"this_property": ["r²SCAN single point with electric field gradients, 2 runs (8 atoms, spin-polarised): 1.9 min (960 k-points) and 3.7 min (2,080 k-points) on 16 vCPUs (Intel Xeon)."]}}